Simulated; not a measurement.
{"formula": "CaAgScF6", "space_group": "P4_2nm", "property": "Pockels effect", "method": {"name": "r²SCAN perturbation theory for χ⁽²⁾, the Raman tensors, the Born charges and the vibrations at Γ, in a clamped cell at 0 K and at low optical frequency", "program": "The DFT code, with our own scripts for combining those by Veithen, Gonze and Ghosez's formula", "known_error": "In our tests on ten bulk crystals with gaps over 1.5 eV in r²SCAN, a main entry was typically 16% from the measured one and 0.6 to 1.3 times it, but three or four times off against films of AlN and GaN, and other entries were rougher."}, "notes": ["r is in Voigt's notation, with x, y and z along a, b and c. Symmetry gives the entries that aren't listed, and all change sign in the inverted crystal.", "Each largest value is over all polarisations of the light and directions of the field. The field's sense, which isn't given, is the one that makes r positive, and its parts' signs follow that.", "A field E changes the refractive index n by −n³rE/2.", "The remaining notes are on the crystal's structure and ground state.", "r²SCAN puts Cu's and Ag's filled d levels too high, so such a compound's gap is typically 1 to 2 eV too narrow, and can close."], "values": {"largest_r_pm_per_V": 0.46, "largest_n3r_pm_per_V": 1.66, "largest_n3r_over_the_permittivity_along_the_field_pm_per_V": 0.26, "of_the_largest_r": {"light_polarised": "along c", "field": "along c", "electrons_part_pm_per_V": 0.16, "ions_part_pm_per_V": 0.3, "clamped_permittivity_along_the_field": 6.44, "vibrations_that_give_most": [{"frequency_cm-1": 238, "part_pm_per_V": 0.6, "kinetic_energy": "82% on F and 16% on Ca"}, {"frequency_cm-1": 343, "part_pm_per_V": -0.23, "kinetic_energy": "79% on F and 19% on Sc"}, {"frequency_cm-1": 301, "part_pm_per_V": -0.16, "kinetic_energy": "46% on F, 36% on Ca and 18% on Sc"}]}, "r_pm_per_V": {"r33": 0.46, "r51": -0.13, "r13": -0.02}, "electrons_parts_pm_per_V": {"r33": 0.16, "r51": 0.31, "r13": 0.33}, "ions_parts_pm_per_V": {"r33": 0.3, "r51": -0.45, "r13": -0.35}, "refractive_indices_for_light_polarised": {"across c": 1.51, "along c": 1.538}}, "structure": {"cell": {"a": 5.17, "c": 10.36}, "sites": [["Ag", "2a", 0, 0, 0], ["Ca", "2a", 0, 0, 0.3291], ["Sc", "2a", 0, 0, 0.6652], ["F", "4c", 0.1759, 0.1759, 0.5127], ["F", "4c", 0.196, 0.196, 0.8029], ["F", "4c", 0.2245, 0.2245, 0.1786]], "relaxed_in": "r²SCAN", "starting_structure": "a calculated one from the Alexandria database"}, "ground_state": {"method": "r²SCAN", "program": "dft", "energy_above_hull_meV_per_atom": 41, "magnetic_order": "none"}, "notes_on_the_results": {"notes": ["The electrons' response keeps r²SCAN's own gap, which is about 3.6 eV on its k-mesh, though a mesh can miss the band edges. The cell is clamped, as above its acoustic resonances, so the part that a piezoelectric strain adds is left out.", "The product n³r is largest for about the same light and field as r.", "The ratio of n³r to the clamped permittivity along the field is largest for about the same light and field as r."]}, "run_times": {"this_property": ["r²SCAN DFPT Raman tensors and χ⁽²⁾ with their ground state (18 atoms, 18 k-points, 32-point k-mesh for the density and further k-points of its own for the field's response): 3.1 min on 16 vCPUs (Intel Xeon).", "r²SCAN DFPT Γ-point phonons, permittivity and Born charges with their ground state (18 atoms, 75 k-points, further k-points of its own for the field's response): 99 s on 16 vCPUs (Intel Xeon).", "Together these used 76 vCPU-minutes."]}}